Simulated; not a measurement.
{"formula": "ZnInGaTeSe3", "space_group": "P1", "property": "surface energy and band edges", "of": {"face": "(1 -1 0)", "terminations": ["Se, with Ga at 0.09 Å beneath it as cut", "ZnInSe2, with Te at 1.99 Å beneath it as cut"]}, "method": {"name": "r²SCAN+rVV10 on a slab", "program": "dft"}, "notes": ["The cut breaks 2.2 Ga–Se (2.43 Å), 2.2 In–Te (2.77 Å) and 2.2 Zn–Se (2.46 Å) bonds per nm², for the two new faces together.", "The slab's two sides differ, so its energy and stress are their means, and any pair of numbers is in the order of the terminations.", "The slab is bare and stoichiometric. A learned potential (PET-OMat) chose its cut.", "The values leave out spin–orbit coupling.", "The remaining notes are on the crystal's structure and ground state.", "The gap in r²SCAN+rVV10 is typically 20 to 30% too narrow, by our tests.", "With spin–orbit coupling a gap in r²SCAN+rVV10 is usually too narrow, so it needn't be nearer the real one than the gap without."], "caution": "Some of these results are doubtful; see the notes after them.", "values": {"mean_surface_energy_J_per_m2": null, "ionisation_energy_eV": null, "electron_affinity_eV": null}, "structure": {"cell": {"a": 5.819, "b": 5.825, "c": 6.868, "alpha": 113.88, "beta": 113.79, "gamma": 91.3}, "sites": [["Zn", "1a", 0, 0, 0], ["In", "1a", 0.4861, 0.5177, 0.003], ["Ga", "1a", 0.2584, 0.7762, 0.5141], ["Te", "1a", 0.881, 0.3746, 0.2923], ["Se", "1a", 0.0983, 0.119, 0.7326], ["Se", "1a", 0.3785, 0.9175, 0.2747], ["Se", "1a", 0.6224, 0.6359, 0.7317]], "relaxed_in": "r²SCAN+rVV10", "starting_structure": "a calculated one from the Open Quantum Materials Database", "slab": {"atoms": 42, "thickness_A": 25.0, "surface_cell": {"a": 6.87, "b": 6.98, "gamma": 108.0}}}, "ground_state": {"method": "r²SCAN+rVV10", "program": "dft", "energy_above_hull_meV_per_atom": 19, "magnetic_order": "none"}, "notes_on_the_results": {"notes": ["As cut, the slab has an electric field inside, from a polar cut or from charge that passes between its sides, and it wasn't relaxed. Another termination of this face needn't have one. Such a field tilts a slab's levels, and makes its energy depend on its thickness. So its figures are unreliable, and none is given as a value."], "on_the_method": {"known_error": "None applies, since it gives no value."}}, "run_times": {"this_property": ["The learned potential PET-OMat, first guess at the structure, which DFT may not use (7 atoms): 8 s on 4 vCPUs (AMD EPYC).", "The learned potential PET-OMat, screening and relaxations of candidate slabs, 6 runs (at most 128 atoms): from 52 s (1 face) to 3.5 min (12 faces) on 16 vCPUs (AMD EPYC), summing to 8.4 min.", "r²SCAN+rVV10 single point, 41 runs: from 20 s (14 atoms, 40 k-points) to 42 min (56 atoms, 50 k-points, cell with vacuum) on 16 vCPUs, summing to 4.6 h.", "r²SCAN+rVV10 single point, 5 runs (7 atoms): from 16 s (54 k-points) to 32 s (60 k-points) on 4 vCPUs, summing to 2.1 min.", "r²SCAN+rVV10 relaxation in a fixed cell, 5 runs (cell with vacuum): from 10 min (42 atoms, 6 k-points, 8 steps) to 3.8 h (56 atoms, 28 k-points, 17 steps) on 16 vCPUs, summing to 5.9 h.", "r²SCAN+rVV10 single point with band energies (56 atoms, 8 k-points, bands at 22 k-points, cell with vacuum): 16 min on 16 vCPUs (Intel Xeon).", "r²SCAN+rVV10 single point with band energies, 2 runs (7 atoms, bands at 1 k-point): 27 s (45 k-points) and 32 s (4×4×4 k-mesh) on 4 vCPUs (Intel Xeon).", "HSE06 single point with band energies (7 atoms, 4×4×4 k-mesh, bands at 1 k-point): 2.2 min on 16 vCPUs (Intel Xeon).", "HSE06 single point (42 atoms, 6 k-points, cell with vacuum): 80 min on 16 vCPUs (Intel Xeon).", "HSE06 single point (42 atoms, 8 k-points, cell with vacuum): 85 min on 32 vCPUs (AMD EPYC).", "Together these used 242 vCPU-hours.", "These runs were for 12 cuts of its faces together."]}}